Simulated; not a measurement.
{"formula": "CaTeSe2", "space_group": "P4/mmm", "property": "relaxed structure and formation energy", "method": {"name": "r²SCAN+rVV10", "program": "our DFT code"}, "notes": ["A learned potential took the relaxation's first steps, and DFT finished it. No distortion of lower symmetry was looked for, except any that an order of spins or orbitals brings, so the crystal may be unstable against one.", "The values with spin–orbit coupling rest on a further run, with no atom moved. All the others leave it out.", "The hull is built from a list of measured and predicted phases of these elements, in the same method. Most of those were relaxed by a learned potential and then loosely by DFT, which in a few left the potential's cell as it was.", "The states at the Fermi level are averaged over about 0.1 eV.", "A label such as Se1 counts that element's sites, in the structure's order.", "The formation energy is relative to fcc Ca, trigonal Te and trigonal Se.", "Our list of phases has no other structure of this formula, so none was compared."], "values": {"formation_energy_eV_per_atom": -1.078, "energy_above_hull_meV_per_atom": 99, "cohesive_energy_eV_per_atom": 3.61, "band_gap_eV": 0.0, "states_at_fermi_level_per_eV_per_atom": 0.27, "unenhanced_sommerfeld_coefficient_mJ_per_K2_per_mol_of_atoms": 0.64, "density_g_per_cm3": 5.07, "volume_Å3_per_atom": 26.68, "magnetic_order": "none", "formation_energy_with_spin_orbit_eV_per_atom": -1.078, "band_gap_with_spin_orbit_eV": 0.0, "states_at_fermi_level_with_spin_orbit_per_eV_per_atom": 0.27, "dimensions_of_bonding": 3, "is_polar": false, "nearest_neighbours_Å": {"Ca–Se": 2.98, "Te–Se": 2.98}, "neighbours": {"Ca": "6 Se (4 at 2.98 and 2 at 3.01 Å) [CaSe₆ octahedron]", "Te": "6 Se (4 at 2.98 and 2 at 3.01 Å) [TeSe₆ octahedron]", "Se1": "4 Te at 2.98 Å and 2 Ca at 3.01 Å", "Se2": "4 Ca at 2.98 Å and 2 Te at 3.01 Å"}, "lowest_mixture_of_other_formulas": [{"formula": "CaSe", "space_group": "Fm-3m", "share_of_atoms": 0.5, "formation_energy_eV_per_atom": -2.337, "structure_is_from": "the Materials Project"}, {"formula": "Te2Se", "space_group": "C2", "share_of_atoms": 0.25, "formation_energy_eV_per_atom": -0.019, "structure_is_from": "our own calculations"}, {"formula": "TeSe2", "space_group": "C2", "share_of_atoms": 0.25, "formation_energy_eV_per_atom": -0.014, "structure_is_from": "the Materials Project"}], "energy_above_that_mixture_meV_per_atom": 99}, "structure": {"cell": {"a": 4.212, "c": 6.015}, "sites": [["Ca", "1a", 0, 0, 0], ["Te", "1d", 0.5, 0.5, 0.5], ["Se", "1b", 0, 0, 0.5], ["Se", "1c", 0.5, 0.5, 0]], "relaxed_in": "r²SCAN+rVV10", "before_relaxation": {"source": "a calculated one from the Alexandria database", "space_group": "P4/mmm", "cell": {"a": 4.232, "c": 6.129}, "sites": [["Ca", "1a", 0, 0, 0], ["Te", "1d", 0.5, 0.5, 0.5], ["Se", "1b", 0, 0, 0.5], ["Se", "1c", 0.5, 0.5, 0]]}}, "repeats": [{"of": "relaxation and ground state", "report": ["VASP relaxed CaTeSe₂ again in r²SCAN+rVV10, from our DFT code's structure but with its own starting spins, with VASP's own PAW files and energies of the elements. Our DFT code's values are in brackets.", "It has space group P4/mmm, with a = 4.217 Å (4.212 Å), c = 6.002 Å (6.015 Å).", "Formation energy: −1.079 eV per atom (−1.078).", "Volume: 26.69 Å³ per atom (26.68).", "Gap: 0.00 eV (0.00)."], "run_times": {"this_calculation": ["The learned potential PET-OMat, finite-difference Hessian to precondition DFT's relaxation, 3 runs (4 atoms): 9 to 11 s each on 4 vCPUs (AMD EPYC), summing to 31 s."]}}], "notes_on_the_results": {"notes": ["Through its 6 Se, Ca shares edges with 4 Ca and 8 Te, and corners with 6 Ca (Ca–Se–Ca 180°). Through its 6 Se, Te shares edges with 8 Ca and 4 Te, and corners with 6 Te (Te–Se–Te 180°).", "No lower state came from starting with parallel or opposed spins."], "on_the_method": {"known_error": "On compounds with a large volume per atom in our tests, it missed measured formation enthalpies by 0.06 eV per atom and volumes by 1.7% on average. Its competing phases and elements may have used any of our builds. Put on one zero, their energies agreed within 0.13 meV per atom in nine of ten, but about one magnetic run in fifty ended in another state."}}, "run_times": {"relaxation_and_ground_state": ["The learned potential PET-MAD, first guess at the structure, which DFT may not use (4 atoms): 12 s on 4 vCPUs (AMD EPYC).", "Our DFT code, r²SCAN+rVV10 single point, 11 runs: from 7 s (4 atoms, 294 k-points, light settings) to 30 s (8 atoms, 150 k-points, spin-polarised, light settings) on 4 vCPUs (Intel Xeon), summing to 2.5 min.", "Our DFT code, r²SCAN+rVV10 relaxation (4 atoms, 384 k-points, 7 steps): 17 s on 4 vCPUs (Intel Xeon).", "Our DFT code, r²SCAN+rVV10 relaxation (4 atoms, 2,016 k-points, 5 steps): 15 s on 16 vCPUs (Intel Xeon).", "Our DFT code, r²SCAN+rVV10 single point with band energies (4 atoms, 392 k-points, bands at 207 k-points): 16 s on 4 vCPUs (Intel Xeon).", "Our DFT code, r²SCAN+rVV10 single point with density of states (4 atoms, 1,372 k-points): 31 s on 4 vCPUs (Intel Xeon).", "Our DFT code, r²SCAN+rVV10+SOC single point with density of states (4 atoms, 1,372 k-points): 10 s on 16 vCPUs (AMD EPYC).", "Together these used 22 vCPU-minutes."]}}